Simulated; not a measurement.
{"formula": "Ag5(PO4)Se", "space_group": "P4/nmm", "property": "self-trapping of a carrier as a small polaron", "of": {"carrier": "electron"}, "method": {"name": "r²SCAN supercell at one k-point, searched from several distortions in PBEsol, with the carrier's self-interaction avoided by taking its energy from an orbital of the distorted, neutral cell and its forces from a run with a twentieth of it", "program": "VASP 6.6.1, with our DFT code for the permittivities", "known_error": "In 34 cases in oxides and halides, of which only three were free holes, it agreed with measurement on whether a carrier traps itself."}, "notes": ["A starting distortion around a single atom was calculated for Ag, and for no other element.", "Only a few of the crystal's bonds and sites were distorted, so a trap elsewhere isn't ruled out.", "The remaining notes are on the crystal's structure and ground state.", "r²SCAN puts Cu's and Ag's filled d levels too high, so such a compound's gap is typically 0.8 to 1.5 eV too narrow, and can close."], "structure": {"origin_choice": 2, "cell": {"a": 6.872, "c": 7.29}, "sites": [["Ag", "2c", 0.25, 0.25, 0.0308], ["Ag", "8j", 0.032, 0.032, 0.3053], ["P", "2a", 0.75, 0.25, 0], ["O", "8i", 0.25, 0.5656, 0.8775], ["Se", "2c", 0.25, 0.25, 0.5082]], "relaxed_in": "r²SCAN", "starting_structure": "a calculated one from the Materials Project"}, "values": {"trapping_energy_eV": 0.0}, "ground_state": {"method": "r²SCAN", "program": "our DFT code", "energy_above_hull_meV_per_atom": 0, "magnetic_order": "none"}, "notes_on_the_results": {"notes": ["The supercell has 66 atoms, and its images lie 9.7 Å apart. In that cell, at one mean-value k-point, away from Γ, VASP relaxed three starting distortions with PBEsol, in which none bound the electron, and then the likeliest of them with r²SCAN. In r²SCAN, at that k-point, the undistorted cell's lowest empty orbital is 57% on Ag, 25% on Se and 16% on O, counting only what lies within spheres about the atoms, which would miss much of it if it is s-like.", "No self-trapped electron was found. From the likeliest starting structure it spread too far to count as localised in both functionals, even when the forces that it exerts on the atoms were artificially increased. So the trapping energy is given as 0. A large polaron, wider than the cell, isn't ruled out."]}, "run_times": {"this_property": ["Our DFT code, r²SCAN single point (22 atoms, 36 k-points): 24 s on 4 vCPUs (Intel Xeon).", "Our DFT code, r²SCAN DFPT Γ-point phonons, permittivity and Born charges with their ground state (22 atoms, 5×5×5 k-mesh, 8×8×8 k-mesh for the density and further k-points of its own for the field's response): 18 s on one H100 GPU."]}}